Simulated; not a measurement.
{"formula": "Sc3RuPd2", "space_group": "P4/mmm", "property": "relaxed structure and formation energy", "method": {"name": "r²SCAN", "program": "dft", "known_error": "On alloys and other crystals with few anions or none in our tests, it missed measured formation enthalpies by 0.05 eV per atom and volumes by 1.5% on average. Its competing phases and elements may have used one too. Put on one zero, their energies agreed within 0.13 meV per atom in nine of ten, but about one magnetic run in fifty ended in another state."}, "notes": ["A learned potential took the relaxation's first steps, and DFT finished it. No distortion of lower symmetry was looked for, except any that an order of spins or orbitals brings, so the crystal may be unstable against one.", "The hull is built from a list of measured and predicted phases of these elements, in the same method. Most of those were relaxed by a learned potential and then loosely by DFT, which in a few left the potential's cell as it was.", "In our tests the cohesive energies of 22 transition metals missed by 0.4 eV per atom on average, and a compound carries its elements' errors in proportion.", "The states at the Fermi level are averaged over about 0.1 eV.", "A label such as Sc1 counts that element's sites, in the structure's order.", "The formation energy is relative to hcp Sc (ferromagnetic in r²SCAN, unlike the real metal; the moments lower that metal by about 40 meV per Sc atom), hcp Ru and fcc Pd (ferromagnetic in r²SCAN, unlike the real metal; the moments lower that metal by about 10 meV per Pd atom).", "Our list of phases has no other structure of this formula, so none was compared."], "values": {"formation_energy_eV_per_atom": -0.859, "energy_above_hull_meV_per_atom": 7, "cohesive_energy_eV_per_atom": 5.29, "band_gap_eV": 0.0, "states_at_fermi_level_per_eV_per_atom": 0.53, "unenhanced_sommerfeld_coefficient_mJ_per_K2_per_mol_of_atoms": 1.25, "density_g_per_cm3": 7.19, "volume_Å3_per_atom": 17.28, "magnetic_order": "none", "dimensions_of_bonding": 3, "is_polar": false, "nearest_neighbours_Å": {"Sc–Ru": 2.77, "Sc–Pd": 2.82}, "neighbours": {"Sc1": "8 Pd at 2.82 Å and 6 Sc (4 at 3.26 and 2 at 3.35 Å)", "Sc2": "4 Ru at 2.77 Å, 4 Pd at 2.88 Å and 6 Sc (1 at 3.05, 4 at 3.26 and 1 at 3.35 Å)", "Ru": "8 Sc at 2.77 Å, 2 Pd at 3.26 Å and 4 Ru at 3.26 Å", "Pd": "8 Sc (4 at 2.82 and 4 at 2.88 Å), 5 Pd (1 at 3.23 and 4 at 3.26 Å) and 1 Ru at 3.26 Å"}, "lowest_mixture_of_other_formulas": [{"formula": "Sc2RuPd", "space_group": "P4/mmm", "share_of_atoms": 0.667, "formation_energy_eV_per_atom": -0.845, "structure_is_from": "OQMD"}, {"formula": "ScPd", "space_group": "Pm-3m", "share_of_atoms": 0.333, "formation_energy_eV_per_atom": -0.908, "structure_is_from": "the Materials Project"}], "energy_above_that_mixture_meV_per_atom": 7}, "structure": {"cell": {"a": 3.262, "c": 9.744}, "sites": [["Sc", "1a", 0, 0, 0], ["Sc", "2g", 0, 0, 0.3434], ["Ru", "1d", 0.5, 0.5, 0.5], ["Pd", "2h", 0.5, 0.5, 0.1659]], "relaxed_in": "r²SCAN", "before_relaxation": {"source": "a calculated one from the Alexandria database", "space_group": "P4/mmm", "cell": {"a": 3.266, "c": 9.871}, "sites": [["Sc", "1a", 0, 0, 0], ["Sc", "2g", 0, 0, 0.3435], ["Ru", "1d", 0.5, 0.5, 0.5], ["Pd", "2h", 0.5, 0.5, 0.1662]]}}, "notes_on_the_results": {"notes": ["The relaxed crystal is itself among the listed phases, one from OQMD.", "No lower state came from starting with parallel or opposed spins."]}, "run_times": {"relaxation_and_ground_state": ["The learned potential PET-MAD, first guess at the structure, which DFT may not use (6 atoms): 9 s on 4 vCPUs (Intel Xeon).", "r²SCAN single point, 12 runs: from 7 s (6 atoms, 324 k-points, light settings) to 36 s (12 atoms, 200 k-points, spin-polarised, light settings) on 4 vCPUs (AMD EPYC), summing to 3.0 min.", "r²SCAN relaxation (6 atoms, 384 k-points, 5 steps): 19 s on 4 vCPUs (AMD EPYC).", "r²SCAN relaxation (6 atoms, 864 k-points, 5 steps): 10 s on 16 vCPUs (AMD EPYC).", "r²SCAN single point with band energies (6 atoms, 432 k-points, bands at 205 k-points): 25 s on 4 vCPUs (AMD EPYC).", "Together these used 18 vCPU-minutes."]}}